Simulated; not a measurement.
{"formula": "HfTi5Sn3", "space_group": "P6_3/mcm", "property": "relaxed structure and formation energy", "method": {"name": "r²SCAN", "program": "dft", "known_error": "On alloys and other crystals with few anions or none in our tests, it missed measured formation enthalpies by 0.05 eV per atom and volumes by 1.5% on average. Its competing phases and elements may have used any of our builds. Put on one zero, their energies agreed within 0.13 meV per atom in nine of ten, but about one magnetic run in fifty ended in another state."}, "notes": ["A learned potential took the relaxation's first steps, and DFT finished it. No distortion of lower symmetry was looked for, except any that an order of spins or orbitals brings, so the crystal may be unstable against one.", "The values with spin–orbit coupling rest on a further run, with no atom moved and the spins started along c. All the others leave it out.", "The hull is built from a list of measured and predicted phases of these elements, in the same method. Most of those were relaxed by a learned potential and then loosely by DFT, which in a few left the potential's cell as it was.", "In our tests the cohesive energies of 22 transition metals missed by 0.4 eV per atom on average, and a compound carries its elements' errors in proportion.", "A label such as Ti1 counts that element's sites, in the structure's order.", "The formation energy is relative to hcp Hf, ω-Ti (lower in r²SCAN than its usual form) and grey Sn.", "Our list of phases has no other structure of this formula, so none was compared.", "r²SCAN puts grey tin, the reference for Sn, about 0.1 eV per atom too far below white tin, the metal (against the real difference in Mehl et al., arXiv:2010.07168). So a metal's formation energy can be about 0.1 eV too high for each Sn atom, as our fit to measured intermetallics also finds, with a wide scatter. That changes its energy above the hull only where elemental Sn is a competing phase.", "r²SCAN can give a metal moments that are too large, or that the real one lacks, and can choose the wrong order."], "caution": "Some of these results are doubtful; see the notes after them.", "structure": {"cell": {"a": 8.276, "c": 5.695}, "sites": [["Hf", "2b", 0, 0, 0], ["Ti", "4d", "1/3", "2/3", 0], ["Ti", "6g", 0.3337, 0, 0.25], ["Sn", "6g", 0.663, 0, 0.25]], "relaxed_in": "r²SCAN", "before_relaxation": {"source": "a calculated one from the Alexandria database", "space_group": "P6_3/mcm", "cell": {"a": 8.278, "c": 5.719}, "sites": [["Hf", "2b", 0, 0, 0], ["Ti", "4d", "1/3", "2/3", 0], ["Ti", "6g", 0.3325, 0, 0.25], ["Sn", "6g", 0.6616, 0, 0.25]]}}, "values": {"formation_energy_eV_per_atom": -0.376, "energy_above_hull_meV_per_atom": 30, "cohesive_energy_eV_per_atom": 4.77, "band_gap_eV": 0.0, "states_at_fermi_level_per_eV_per_atom": 0.1, "unenhanced_sommerfeld_coefficient_mJ_per_K2_per_mol_of_atoms": 0.24, "density_g_per_cm3": 7.61, "volume_Å3_per_atom": 18.77, "magnetic_order": "antiferromagnetic", "kind_of_order_is_decided_in_this_method": true, "net_moment_μB_per_formula_unit": 0.0, "formation_energy_with_spin_orbit_eV_per_atom": -0.376, "band_gap_with_spin_orbit_eV": 0.0, "states_at_fermi_level_with_spin_orbit_per_eV_per_atom": 0.1, "dimensions_of_bonding": 3, "is_polar": false, "nearest_neighbours_Å": {"Ti–Sn": 2.73, "Hf–Hf": 2.85, "Ti–Ti": 2.85}, "neighbours": {"Hf": "2 Hf at 2.85 Å, 6 Ti at 3.11 Å and 6 Sn at 3.13 Å", "Ti1": "8 Ti (2 at 2.85 and 6 at 3.10 Å) and 6 Sn at 3.09 Å", "Ti2": "5 Sn (1 at 2.73, 2 at 2.78 and 2 at 2.85 Å), 4 Ti at 3.10 Å and 2 Hf at 3.11 Å", "Sn": "9 Ti at 2.73 to 3.09 Å and 2 Hf at 3.13 Å"}, "shortest_distances_of_other_pairs_Å": {"Sn–Sn": 3.92}, "lowest_mixture_of_other_formulas": [{"formula": "Ti2Sn", "space_group": "P6_3/mmc", "share_of_atoms": 0.556, "formation_energy_eV_per_atom": -0.382, "structure_is_from": "the Materials Project"}, {"formula": "Hf3Ti2Sn3", "space_group": "P6_3/mcm", "share_of_atoms": 0.296, "formation_energy_eV_per_atom": -0.482, "structure_is_by_analogy": true}, {"formula": "Ti3Sn", "space_group": "Pm-3n", "share_of_atoms": 0.148, "formation_energy_eV_per_atom": -0.344, "structure_is_by_analogy": true}], "energy_above_that_mixture_meV_per_atom": 30}, "notes_on_the_results": {"notes": ["The states at the Fermi level are averaged over about 0.1 eV. Its bands overlap so little that this average may be what gives it most of them, so they and the Sommerfeld coefficient are only rough.", "In its magnetic order, a distortion shifts atoms by up to 0.02 Å, which is averaged out in the structure that is given.", "It has no gap, as the valence and conduction bands overlap, by at least 0.09 eV.", "With spin–orbit coupling it has no gap, as the valence and conduction bands overlap by at least 0.09 eV. Without it there is none, as they overlap by at least 0.09 eV. The two overlaps come from different k-points, so a change in them needn't all be the coupling's."]}, "run_times": {"relaxation_and_ground_state": ["The learned potential PET-MAD, first guess at the structure, which DFT may not use (18 atoms): 14 s on 4 vCPUs (AMD EPYC).", "r²SCAN single point, 3 runs (18 atoms): from 20 s (150 k-points, light settings) to 38 s (324 k-points) on 4 vCPUs (Intel Xeon), summing to 85 s.", "r²SCAN single point, 19 runs (spin-polarised): from 14 s (18 atoms, 150 k-points, light settings) to 3.5 min (36 atoms, 108 k-points, light settings) on 16 vCPUs, summing to 24 min.", "r²SCAN relaxation, 2 runs (spin-polarised, 5 steps): 19 s (18 atoms, 175 k-points) and 85 s (36 atoms, 48 k-points) on 16 vCPUs.", "r²SCAN single point with band energies, 3 runs (36 atoms, 180 k-points, spin-polarised): from 2.5 min to 4.5 min (both of those: bands at 24 k-points) on 16 vCPUs (Intel Xeon), summing to 11 min.", "r²SCAN single point with density of states (36 atoms, 48 k-points, 384-point k-mesh for the density of states, spin-polarised): 2.0 min on 16 vCPUs (AMD EPYC).", "r²SCAN+SOC single point with density of states (36 atoms, 48 k-points, 384-point k-mesh for the density of states): 62 min on 16 vCPUs (Intel Xeon).", "r²SCAN+SOC single point with band energies (36 atoms, 48 k-points, bands at 10 k-points): 99 s on 16 vCPUs (AMD EPYC).", "Together these used 28 vCPU-hours."]}}